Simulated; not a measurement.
{"formula": "Ag2MgGeO4", "space_group": "I-4", "property": "point defect", "of": {"defect": "Ag vacancy", "site": ["Ag", "2c", 0, 0.5, 0.25]}, "method": {"name": "DD-RSH-CAM supercell at one k-point, with the atoms held where r²SCAN left them after a search in PBEsol, and corrected for its size", "program": "VASP 6.6.1, with our DFT code for the band gap and the permittivities, and pydefect 0.10.1 for the correction", "known_error": "This sort of defect wasn't checked systematically, but donors' levels deeper than 0.1 eV were 0.4 eV from measured ones on average, and anion vacancies' 0.2 eV."}, "notes": ["Charges from +1 to −1 were calculated, in a supercell of 64 atoms whose images lie 10.1 Å apart. There, at one mean-value k-point, away from Γ, VASP relaxed nine defect structures with PBEsol, and then, with r²SCAN, the best at each charge that the defect held. A relaxation stops, often at its first step in the second functional, once it is predicted to gain under 4 meV more in the first or 8 meV in the second, and that gain is counted. One that runs out of steps may have up to 50 meV left. The size correction (after Kumagai and Oba) uses a static permittivity of 8.4 to 12.4 by axis. Of two sites it is on the one that is lowest at a charge of −1, by 0.15 eV in PBEsol. Its other charges were started only there, and on another site its levels may differ.", "VASP then ran DD-RSH-CAM on four of the defect's structures and on the perfect cell, with the atoms held. Those are the states that were stable in r²SCAN or might become so, and the hybrid hasn't tested any other charge. The valence-band top is the perfect cell's highest level, moved by r²SCAN's step from its k-point to the true top, and the gap of 3.4 eV is DD-RSH-CAM's by our DFT code. DD-RSH-CAM's share of exact exchange falls from 100% at short range to 24% at long range, which is the inverse of the crystal's electronic permittivity, and is half way between at 0.3 Å.", "In our tests on nine oxides of Zn, Cd or main-group metals, DD-RSH-CAM's gap was always wider than the measured one, by 0.7 eV on average. So this gap may be too wide, and levels may lie nearer one edge or both than is given.", "The remaining notes are on the crystal's structure and ground state.", "r²SCAN puts Cu's and Ag's filled d levels too high, so such a compound's gap is typically 0.8 to 1.5 eV too narrow, and can close."], "values": {"host_band_gap_eV": 3.41, "stable_charges": [0, -1], "further_charges_may_be_stable": true, "transition_levels": [{"charges": "0/-1", "above_valence_band_eV": 1.19, "below_conduction_band_eV": 2.21}]}, "structure": {"cell": {"a": 5.054, "c": 8.599}, "sites": [["Ag", "2a", 0, 0, 0], ["Ag", "2c", 0, 0.5, 0.25], ["Mg", "2b", 0, 0, 0.5], ["Ge", "2d", 0, 0.5, 0.75], ["O", "8g", 0.1624, 0.2665, 0.6324]], "relaxed_in": "r²SCAN", "starting_structure": "a calculated one from the Alexandria database"}, "ground_state": {"method": "r²SCAN", "program": "our DFT code", "energy_above_hull_meV_per_atom": 42, "magnetic_order": "none"}, "notes_on_the_results": {"notes": ["As the Fermi level rises through the gap, the defect's charge goes from 0 to −1. (0/−1) lies 1.19 eV above the valence-band top and 2.21 eV below the conduction-band bottom. No positive state was found to be stable in the gap (but no starting structure put a second hole into the first one's distortion).", "Counting from the valence-band top, the study from r²SCAN's energies, in HSE06's gap of 2.0 eV, has (0/−1) at 1.03 eV. That puts (0/−1) 0.95 eV below HSE06's conduction-band bottom. That study's energy at a charge of 0 isn't plain r²SCAN's, whose self-interaction tends to spread a carrier. The trapped hole's energy is taken from its orbital, as calculated in the same structure without that carrier.", "At a charge of −1, its 4 nearest O (at first 2.40 Å away) move about 0.1 Å outwards. At a charge of 0, with one unpaired electron and 51% of the atoms' spin on one Ag, its 4 nearest O (at first 2.40 Å away) move by up to 0.3 Å outwards.", "With self-interaction taken out, the study in r²SCAN traps a hole 1.03 eV from the valence-band top, at a charge of 0. Methods can differ by half an eV or more on such a carrier, even on one structure."]}, "run_times": {"this_property": ["Our DFT code, r²SCAN DFPT permittivity and Born charges with their ground state (8 atoms, 6×6×6 k-mesh, further k-points of its own for the field's response): 2.4 min on 4 vCPUs (Intel Xeon 6975P-C).", "Our DFT code, RPA@r²SCAN dielectric matrix at one q-point with its ground state (8 atoms, 9 k-points, 986 empty bands, 150 eV screening cutoff): 15 s on 16 vCPUs (AMD EPYC).", "Our DFT code, DD-RSH-CAM single point (8 atoms, 128 k-points): 31 s on 16 vCPUs (Intel Xeon).", "Our DFT code, DD-RSH-CAM's screened stand-in single point with band energies (8 atoms, 128 k-points, bands at 1 k-point): 42 s on 16 vCPUs (AMD EPYC).", "Our DFT code, r²SCAN single point (8 atoms, 75 k-points): 3 s on 4 vCPUs (AMD EPYC 9R05).", "Our DFT code, HSE06 single point with band energies (8 atoms, 128 k-points, bands at 1 k-point): 35 s on 16 vCPUs (Intel Xeon).", "Our DFT code, r²SCAN single point with band energies (8 atoms, 6×6×6 k-mesh, bands at 4 k-points): 6 s on 4 vCPUs (Intel Xeon 6975P-C).", "Our DFT code, r²SCAN DFPT Γ-point phonons, permittivity and Born charges with their ground state (8 atoms, 6×6×6 k-mesh, further k-points of its own for the field's response): 1.9 min on 4 vCPUs (AMD EPYC 9R45).", "pydefect, finite-size charge corrections, 16 runs: 2 to 4 s each on 4 vCPUs, summing to 39 s.", "Its runs, timed or not, include those on the perfect crystal, and the semilocal search for the defect's structures."]}}